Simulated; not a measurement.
{"formula": "V2Ga3", "space_group": "P4/m", "property": "electric field gradients and quadrupole couplings", "method": {"name": "r²SCAN", "program": "dft", "known_error": "In our tests on 74 crystals, none a known magnet or with a U, 83 quadrupole couplings lay typically 10% from the measured ones, but small ones can be far off, and in four salts with nearly degenerate d orbitals Fe's Mössbauer splittings were mostly 1.6 to 3 times too large."}, "notes": ["The gradients are for atoms at rest. Vzz is the tensor's principal value of largest size. A coupling is the size of eQVzz/h, for the isotope's tabulated quadrupole moment Q (Stone, IAEA, INDC(NDS)-0833, 2021). A site's number counts its element's sites in the structure's order.", "The gradients are those of the magnetic state, whose order, uneven filling of the orbitals or slight distortion can give a site a gradient or an asymmetry that the structure's symmetry forbids. Where it makes a site's atoms differ, the largest is given. An NQR line leaves out the hyperfine field of that order, which would split it."], "caution": "Some of these results are doubtful; see the notes after them.", "values": {"sites": {"V": {"Vzz_1e21_V_per_m2": -1.01, "asymmetry": 0.01, "isotope": "51V", "quadrupole_coupling_size_MHz": 1.27, "highest_NQR_line_MHz": 0.272}, "Ga1": {"Vzz_1e21_V_per_m2": 10.8, "asymmetry": 0.0, "Vzz_axis": "along c", "isotope": "69Ga", "quadrupole_coupling_size_MHz": 44.8, "highest_NQR_line_MHz": 22.4}, "Ga2": {"Vzz_1e21_V_per_m2": -6.06, "asymmetry": 0.0, "Vzz_axis": "along c", "isotope": "69Ga", "quadrupole_coupling_size_MHz": 25.0, "highest_NQR_line_MHz": 12.5}, "Ga3": {"Vzz_1e21_V_per_m2": -6.64, "asymmetry": 0.84, "Vzz_axis": "along c", "isotope": "69Ga", "quadrupole_coupling_size_MHz": 27.4, "highest_NQR_line_MHz": 15.3}}}, "structure": {"cell": {"a": 5.973, "c": 4.012}, "sites": [["V", "4j", 0.1986, 0.3768, 0], ["Ga", "1a", 0, 0, 0], ["Ga", "1d", 0.5, 0.5, 0.5], ["Ga", "4k", 0.1051, 0.684, 0.5]], "relaxed_in": "r²SCAN", "starting_structure": "a calculated one from the Alexandria database"}, "ground_state": {"method": "r²SCAN", "program": "dft", "energy_above_hull_meV_per_atom": 78, "magnetic_order": "antiferromagnetic"}, "notes_on_the_results": {"notes": ["By Löwdin's projections, Ga1's p orbital along the axis of Vzz holds 0.59 electrons, and the two across it 0.80 each on average; Ga2's p orbital along the axis of Vzz holds 0.99 electrons, and the two across it 0.75 each on average; Ga3's p orbital along the axis of Vzz holds 0.92 electrons, and the two across it 0.73 each on average. These counts move charge from anions to cations, so they compare only between sites with like neighbours, and to about 0.03 electron. In our tests such counts followed large changes of a gradient, but not always those of about 10%.", "At V, a coarser mesh of k-points may change the gradient by up to a quarter, or by 0.04 × 10²¹ V/m² where it is small.", "Where the asymmetry is near 1, Vzz's sign and axis say little.", "The remaining notes are on the crystal's structure and ground state.", "Only some starts reach its moments, and DFT often gives such a metal moments that the real one lacks, so this one's may not be real."]}, "run_times": {"this_property": ["r²SCAN single point with electric field gradients, 2 runs (20 atoms, spin-polarised): 25 s (300 k-points) and 59 s (640 k-points) on 16 vCPUs (AMD EPYC).", "r²SCAN single point (20 atoms, 300 k-points, spin-polarised): 36 s on 16 vCPUs (AMD EPYC).", "Together these used 32 vCPU-minutes."]}}